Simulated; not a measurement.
{"step": "Al(CH3O)(CH3)* → Al(CH3O)* + CH3*", "face": "Al₃Ta(110)", "about": "Part of a network of reactions for the thermal atomic layer deposition of Al3Ta on itself. The slab was cut from the crystal at rev-vdW-DF2's lattice (a = 3.846, c = 8.550 Å), and is 8.1 Å thick, with its lowest 57% of atoms held and Al outermost. In rev-vdW-DF2 it had the lowest surface energy of 23 endings of 9 low-index faces that aren't polar, each in its smallest cell, at chemical potentials midway between those of the film's equilibria with its two neighbouring solids. In rev-vdW-DF2's tests of this slab with Cl, CO and an adatom, a finer k-mesh than the energies' moved an energy of adsorption by up to 0.01 eV (0.7%), a wider cell (where the site was the same) by 0.01 eV (0.6%), and more held layers by 0.04 eV (2.3%), where the percentages are of those energies' mean size.", "method": "Plane-wave PAW DFT in our DFT code. rev-vdW-DF2 made the structures and vibrations, from starts that learned potentials proposed, and r²SCAN+rVV10, optB88-vdW and RPBE are single points on those structures. optB88-vdW is close kin to rev-vdW-DF2, so their agreement shows little, and RPBE has no dispersion, so it binds large fragments too weakly. A star marks what is adsorbed. Each fragment is alone in its cell on a clean face, where a film that grows is crowded and rough. Energies are electronic, with no zero-point energy unless they say so. The slab is Al66Ta18, with its lowest 48 atoms held, in a cell of 1.40 nm² by 25 Å, with a dipole correction. Its k-mesh is 2×2 shifted for structures and 3×3 for energies, which are extrapolated from a Gaussian smearing of 0.2 eV. Each energy had a search for lower electronic states. rev-vdW-DF2's also tested for a magnet, and the other methods have spin only where it found one. Wavenumbers are with the slab held still, so by the reduced mass the stretch of a bond to one of its atoms is too low, by up to about half where that atom is much the lighter. Reactants and products are each at their lowest found, and apart, from runs that aren't among those timed here. Atoms count as bonded within 1.22 times the sum of their covalent radii plus 0.1 Å, and hollows of different stacking aren't told apart.", "search": "The learned potential PET-MAD began 18 scans and 40 guesses with the bonds half made, and refined the lowest, which it also tried at 24 other places. Another learned potential climbed from 32 copies of the lowest tops. DFT tried 2 of the lowest paths, and a lower one may exist. Moves between sites and conformers are taken to be faster than the step. One calculator jumped between all these structures, which is the likely cause of any warning on its trajectory's energy.", "known_errors": ["Against 15 barriers of small molecules on Ru, Rh, Ir and NiAl, derived from measurements (three are those of functionals that match molecular beams, one of them RPBE), the mean absolute error was 0.41 eV (46% of the mean size) in rev-vdW-DF2, 0.50 (55%) in r²SCAN+rVV10, 0.35 (39%) in optB88-vdW and 0.16 (18%) in RPBE. On average rev-vdW-DF2 put the 7 from the gas 0.56 eV (77%) too low, the 5 splittings on the surface 0.29 eV (31%) too low and the 3 recombinations 0.28 eV (22%) too high. In rev-vdW-DF2, 29 differences between them of over 0.2 eV (0.87 on average) were 58% off, and 86% had the right sign. So rev-vdW-DF2 missed our pass mark (0.2 eV and 25%, with differences under 50% off and 85% right in sign). RPBE met it. Trends between faces are barely tested. No measured case had a halogen, a precursor or a large ligand, or was on Mo or a silicide.", "In all 26 whole reactions that were checked against tabulated enthalpies (of metal halides, carbonyls and RuO₄), all four methods put the way from the gaseous precursor to the film too far uphill, by a mean 1.6 to 1.9 eV a molecule (47% to 57% of the mean size). Their spread doesn't show this error, and how it's shared among the steps is unknown.", "A random 162 steps were searched again on PET-MAD alone, about three times as hard and from another seed. In rev-vdW-DF2 its top was over 0.1 eV lower (about 14% of a typical barrier) in 24, and that much higher in 11. Only 10 of the lower ones were converged saddles that lead to the products, and those were at most 0.5 eV lower.", "As a test of the program alone, VASP made r²SCAN+rVV10 single points on the same structures for 1099 steps of smaller fragments without spin. Its barriers differed from our DFT code's by a mean 0.004 eV (0.6% of their mean size), and by at most 0.03."], "outcome": "The top is a saddle that was converged on DFT's forces, with a negative curvature along its mode. DFT relaxations from its two sides gave the structures before and after it. Those could stop at 0.05 eV/Å, so either may be a shelf and no true minimum.", "top_above_the_reactants_eV": {"rev-vdW-DF2": 1.0, "r²SCAN+rVV10": 1.09, "optB88-vdW": 1.03, "RPBE": 1.13, "range": "0.13 eV, 12% of their mean size (0.09 eV without RPBE)"}, "reaction_energy_eV": {"rev-vdW-DF2": 0.9, "r²SCAN+rVV10": 1.09, "optB88-vdW": 0.89, "RPBE": 0.92, "range": "0.20 eV, 21% of their mean size (0.20 eV without RPBE)", "signs": "agree"}, "rates": {"about": "By transition-state theory, at kT/h over the highest in free energy of the top and the two sides, with no tunnelling, diffusion or count of equivalent paths. Where two fragments meet, a constant is per site, and is to be multiplied by both coverages. The adsorbate's atoms vibrate harmonically on a rigid slab, with imaginary modes and those under 50 cm⁻¹ raised to that, which understates the entropy of what is loosely bound.", "°C": [200, 300, 400], "forward": {"rev-vdW-DF2_zero_point_change_to_the_top_eV": -0.03, "rev-vdW-DF2_prefactor_over_the_top_at_300_°C_per_s": "8.2e+11", "log10_rate_constant_per_s": {"rev-vdW-DF2": [1.5, 3.4, 4.6], "r²SCAN+rVV10": [0.6, 2.6, 4.0], "optB88-vdW": [1.2, 3.1, 4.4], "RPBE": [0.2, 2.2, 3.7], "range": [1.3, 1.2, 0.9], "range_without_RPBE": [0.9, 0.8, 0.6]}}, "backward": {"rev-vdW-DF2_zero_point_change_to_the_top_eV": -0.02, "rev-vdW-DF2_prefactor_over_the_top_at_300_°C_per_s": "8.7e+11", "log10_rate_constant_per_s": {"rev-vdW-DF2": [11.0, 11.2, 11.3], "r²SCAN+rVV10": [12.1, 12.1, 12.1], "optB88-vdW": [10.6, 10.8, 11.0], "RPBE": [9.9, 10.2, 10.5], "range": [2.2, 1.9, 1.6], "range_without_RPBE": [1.5, 1.3, 1.1]}}}, "in_rev-vdW-DF2": {"apart": {"Al(CH3O)(CH3)*": "Al to 4 Al and 1 Ta; O to 1 Al", "Al(CH3O)*": "Al to 4 Al and 1 Ta; O to 1 Al", "CH3*": "C to 1 Al"}, "along_the_path": {"before": {"eV_against_the_top_on_the_structures_mesh": -1.01, "parting_Al1–C2_Å": 1.97, "bonded": "Al to 4 Al and 1 Ta; O to 1 Al"}, "top": {"eV_against_the_top_on_the_structures_mesh": 0.0, "parting_Al1–C2_Å": 2.55, "bonded": "Al to 4 Al and 1 Ta; C to 1 Al; O to 1 Al"}, "after": {"eV_against_the_top_on_the_structures_mesh": -0.12, "parting_Al1–C2_Å": 3.47, "bonded": "Al to 4 Al and 1 Ta; C to 1 Al; O to 1 Al"}}, "at_the_top": {"bonds_to_the_slab_Å": {"Al1–Ta(s)": [2.62], "Al1–Al(s)": [2.75, 2.79, 2.8, 2.89], "C2–Al(s)": [2.09], "O10–Al(s)": [1.92]}, "own_bonds_Å": {"Al1–O10": 1.85, "C6–O10": 1.44}, "bader_charge_e": -0.76, "bader_charges_e": {"Al1": 0.99, "C2": -0.71, "C6": 0.47, "O10": -1.46}, "work_function_eV": {"clean": 4.01, "with_it": 3.69}, "d_band_centre_of_the_bonded_atoms_when_clean_eV": 0.47, "largest_move_of_a_slab_atom_Å": 0.21, "wavenumbers_cm-1": "89i 40 75 104 112 132 187 192 247 266 349 399 473 567 608 1012 1132 1153 1208 1345 1396 1422 1437 1447 2714 2922 2925 2991 2996 3011", "structure_Å": "Al1 0.00 0.00 1.27; C2 -1.64 -1.69 2.25; H3 -1.25 -0.80 2.81; H4 -2.72 -1.66 2.49; H5 -1.19 -2.55 2.77; C6 1.85 -1.63 3.06; H7 1.22 -1.32 3.91; H8 2.02 -2.71 3.12; H9 2.81 -1.10 3.11; O10 1.18 -1.31 1.83; Ta(s) -0.12 -0.02 -1.34; Al(s) 1.32 -2.10 0.08; Al(s) -1.49 2.17 0.07; Al(s) -1.54 -2.08 0.20; Al(s) 1.26 2.19 0.09"}}, "run_times": ["a search for a fragment's poses with the learned potential PET-MAD (94 atoms): 645 s on 16 vCPUs (AMD EPYC).", "a search for a step's saddles with the learned potential PET-MAD (94 atoms): 1,421 s on 16 vCPUs (AMD EPYC).", "rev-vdW-DF2 search for a saddle and its ends in our DFT code, with the learned potential PET-MAD choosing the steps (94 atoms): 638 s on 16 vCPUs (AMD EPYC).", "rev-vdW-DF2 relaxation of a slab in our DFT code (84 atoms): 35 s on 16 vCPUs (AMD EPYC).", "rev-vdW-DF2 single point on a slab in our DFT code, with a search for lower electronic states, 3 runs (84 to 94 atoms): 18 to 370 s each on 16 vCPUs (AMD EPYC, Intel Xeon).", "r²SCAN+rVV10 single point on a slab in our DFT code, with a search for lower electronic states, 2 runs (84 to 94 atoms): 126 to 207 s each on 16 vCPUs (AMD EPYC, Intel Xeon).", "optB88-vdW single point on a slab in our DFT code, with a search for lower electronic states, 2 runs (84 to 94 atoms): 29 to 83 s each on 16 vCPUs (AMD EPYC).", "RPBE single point on a slab in our DFT code, with a search for lower electronic states, 2 runs (84 to 94 atoms): 28 to 37 s each on 16 vCPUs (AMD EPYC).", "searches for saddles and their ends with a learned potential, and not DFT (94 atoms): 39 s on one shared H100.", "rev-vdW-DF2 force constants of an adsorbate by finite differences in our DFT code, 2 runs (94 atoms): 559 to 1,334 s each on 16 vCPUs (AMD EPYC, Intel Xeon)."]}